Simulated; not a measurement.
{"formula": "Cu7Al", "space_group": "Fm-3m", "property": "Bader charges", "method": {"name": "r²SCAN, with Bader's analysis of the density", "program": "our DFT code", "known_error": "In our tests on over 100 crystals, our DFT code's and VASP's mean charges of an element differed by 0.01 e in the median, and by about 0.3 e at most, in perchlorates, where our DFT code's match a calculation with all the electrons."}, "notes": ["Sites are numbered by element in the order of the structure's list, and are given only where an element's atoms differ by 0.05 e or more.", "A Bader charge is not an oxidation state: in a salt it's usually smaller, and in an alloy it also counts how the atoms share the space.", "Our own script averages the atoms' charges, and gives any maximum of the density on a bond between two like atoms of a non-metal or metalloid to those atoms.", "Electrons between the atoms, as in an electride, count as an atom's unless the density has a maximum there."], "structure": {"cell": {"a": 7.222}, "sites": [["Cu", "4a", 0, 0, 0], ["Cu", "24d", 0, 0.25, 0.25], ["Al", "4b", 0.5, 0.5, 0.5]], "relaxed_in": "r²SCAN", "starting_structure": "a calculated one from the Alexandria database"}, "values": {"mean_charges_e": {"Cu": -0.23, "Al": 1.61}, "charges_of_unlike_sites_e": {"Cu1": 0.03, "Cu2": -0.27}, "mean_basin_volumes_Å3": {"Cu": 12.4, "Al": 7.1}}, "ground_state": {"method": "r²SCAN", "program": "our DFT code", "energy_above_hull_meV_per_atom": 9, "magnetic_order": "none"}, "run_times": {"this_property": ["Our DFT code, r²SCAN single point with Bader charges (8 atoms, 1,024 k-points): 8 s on 4 vCPUs (AMD EPYC)."]}}